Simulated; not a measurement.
{"formula": "Zr2Sb2S7", "space_group": "Imm2", "property": "surface energy and band edges", "of": {"face": "(0 3 1)", "terminations": ["S, with Sb at 0.91 Å, S at 2.69 Å, S at 3.79 Å and S at 4.20 Å beneath it as cut", "Sb, with S at 0.31 Å, S at 1.46 Å, S at 1.68 Å, Zr at 2.37 Å, S at 2.57 Å, Zr at 3.62 Å and Sb at 4.20 Å beneath it as cut"]}, "method": {"name": "r²SCAN+rVV10 on a slab", "program": "dft"}, "notes": ["The cut isn't flat, but goes round some atoms.", "The cut breaks 4.5 Sb–S (2.99 Å) and 4.5 Zr–S (2.72 Å) bonds per nm², for the two new faces together.", "The slab's two sides differ, so its energy and stress are their means, and any pair of numbers is in the order of the terminations.", "The slab is bare and stoichiometric. A learned potential (PET-OMat) chose its cut and starting positions, from which r²SCAN+rVV10 relaxed it, with its middle held.", "The values leave out spin–orbit coupling.", "The remaining notes are on the crystal's structure and ground state.", "Without spin–orbit coupling, a narrow gap in r²SCAN+rVV10 of a compound of Sb, Te, Hg or Tl can be too wide as well as too narrow."], "caution": "Some of these results are doubtful; see the notes after them.", "structure": {"cell": {"a": 3.691, "b": 13.596, "c": 11.234}, "sites": [["Zr", "2a", 0, 0, 0], ["Zr", "2b", 0, 0.5, 0.2041], ["Sb", "4d", 0, 0.216, 0.4916], ["S", "2a", 0, 0, 0.5397], ["S", "4d", 0, 0.1119, 0.8238], ["S", "4d", 0, 0.3076, 0.1375], ["S", "4d", 0, 0.3884, 0.586]], "relaxed_in": "r²SCAN+rVV10", "starting_structure": "a calculated one from the Alexandria database", "slab": {"atoms": 33, "thickness_A": 12.6, "surface_cell": {"a": 3.69, "b": 18.26, "gamma": 84.2}}}, "values": {"mean_surface_energy_J_per_m2": null, "ionisation_energy_eV": null, "electron_affinity_eV": null}, "ground_state": {"method": "r²SCAN+rVV10", "program": "dft", "energy_above_hull_meV_per_atom": 88, "magnetic_order": "none"}, "notes_on_the_results": {"notes": ["More than 3.5 Å below the face, neighbouring atoms move 0.6 Å against each other as the slab relaxes, so it may no longer be a piece of this crystal. So its figures are unreliable, and none is given as a value.", "The remaining notes are on the crystal's structure and ground state.", "The crystal's relaxation moved far from the starting structure."], "on_the_method": {"known_error": "None applies, since it gives no value."}}, "run_times": {"this_property": ["The learned potential PET-OMat, first guess at the structure, which DFT may not use (11 atoms): 9 s on 4 vCPUs (AMD EPYC).", "The learned potential PET-OMat, screening and relaxations of candidate slabs, 5 runs (at most 128 atoms): from 60 s (1 face) to 4.7 min (15 faces) on 16 vCPUs, summing to 13 min.", "r²SCAN+rVV10 single point, 6 runs (cell with vacuum): from 17 s (33 atoms, 12 k-points) to 51 s (55 atoms, 6 k-points) on 16 vCPUs, summing to 2.9 min.", "r²SCAN+rVV10 single point, 7 runs: from 10 s (11 atoms, 54 k-points) to 40 s (22 atoms, 8 k-points, cell with vacuum) on 4 vCPUs, summing to 2.1 min.", "r²SCAN+rVV10 relaxation in a fixed cell, 3 runs (cell with vacuum): from 16 s (22 atoms, 10 k-points, 8 steps) to 59 s (33 atoms, 10 k-points, 6 steps) on 16 vCPUs, summing to 2.2 min.", "r²SCAN+rVV10 single point with band energies (33 atoms, 12 k-points, bands at 21 k-points, cell with vacuum): 41 s on 16 vCPUs (AMD EPYC).", "r²SCAN+rVV10 single point with band energies, 2 runs (11 atoms, bands at 1 k-point): 9 s (24 k-points) and 11 s (81 k-points) on 4 vCPUs (AMD EPYC).", "HSE06 single point with band energies (11 atoms, 81 k-points, bands at 6 k-points): 42 s on 16 vCPUs (AMD EPYC).", "HSE06 single point (22 atoms, 8 k-points, cell with vacuum): 46 s on 16 vCPUs (AMD EPYC).", "Together these used 5.5 vCPU-hours.", "These runs were for 5 cuts of its faces together."]}}